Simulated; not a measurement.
{"formula": "Na2SrThSe4", "space_group": "P2/m", "property": "effective masses", "method": {"name": "r²SCAN+rVV10 without spin–orbit coupling or phonons, as the bare bands' conductivity masses, averaged over each edge's carriers at 300 K", "program": "The DFT code and BoltzTraP2 26.3.1", "known_error": "We have no test on the bands of thorium, whose masses depend strongly on the functional."}, "notes": ["A carrier's mass is the harmonic mean over directions.", "The distance to the next band is the least at one k-point, among the states within 0.1 eV of the edge.", "In reality an actinide's 5f bands are much changed by spin–orbit coupling and by correlation, which are left out, so the figures for any edge that is made of them are only a rough guide.", "Coordinates of k are in the reciprocal axes of the conventional cell.", "The remaining notes are on the crystal's structure and ground state.", "The gap in r²SCAN+rVV10 is typically 20 to 30% too narrow, by our tests."], "caution": "Some of these results are doubtful; see the notes after them.", "structure": {"cell": {"a": 7.274, "b": 4.33, "c": 7.502, "beta": 109.66}, "sites": [["Na", "1a", 0, 0, 0], ["Na", "1f", 0, 0.5, 0.5], ["Sr", "1e", 0.5, 0.5, 0], ["Th", "1g", 0.5, 0, 0.5], ["Se", "2m", 0.2584, 0, 0.7354], ["Se", "2n", 0.26, 0.5, 0.2672]], "relaxed_in": "r²SCAN+rVV10", "starting_structure": "a calculated one from the Alexandria database"}, "values": {"electron_mass_mₑ": 0.83, "electron_masses_by_direction_mₑ": {"along b": 0.57, "along [101]": 0.64, "along [10−1]": 3.2}, "electron_density_of_states_mass_mₑ": 0.98, "effective_density_of_conduction_states_at_300_K_per_cm3": 2.4e+19, "conduction_bottom_at": "Γ", "distance_to_the_next_conduction_band_eV": 0.82, "hole_mass_mₑ": 1.7, "hole_masses_by_direction_mₑ": {"at 2° from [101]": 0.78, "along b": 2.7, "along [10−1]": 6.1}, "hole_density_of_states_mass_mₑ": 5.4, "effective_density_of_valence_states_at_300_K_per_cm3": 3.1e+20, "valence_top_at": "near k = (0.16, 0.08, −0.24)", "distance_to_the_next_valence_band_eV": 0.01}, "ground_state": {"method": "r²SCAN+rVV10", "program": "dft", "energy_above_hull_meV_per_atom": 24, "magnetic_order": "none"}, "notes_on_the_results": {"notes": ["The valence band comes within 0.02 eV of its top at a point near k = (0, 0.12, 0) too.", "With spin–orbit coupling the valence top is at Γ, so the holes' masses may differ from these."]}, "run_times": {"this_property": ["r²SCAN+rVV10 single point with band energies, 5 runs (8 atoms, 48 k-points): from 5 s (bands at 72 k-points) to 19 s (bands at 320 k-points) on 16 vCPUs, summing to 52 s.", "r²SCAN+rVV10 single point with band energies (8 atoms, 48 k-points, bands at 1 k-point): 9 s on 4 vCPUs (AMD EPYC).", "BoltzTraP2, band interpolation and Boltzmann transport (8 atoms, 5 bands, 588 irreducible k-points): 10 s on 4 vCPUs (Intel Xeon).", "Together these used 15 vCPU-minutes."]}}